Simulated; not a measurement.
{"material": "Ir(111) on OsO₂(110) (rutile structure)", "family": "metal films on metallic oxides", "design": {"metal": "Ir(111)", "substrate": "OsO2(110)"}, "interface": "Ir(111) on OsO₂(110) (rutile structure)", "metal_structure": "fcc", "model": "A clean film on a clean face, at 0 K. It is strained to a common cell with at least six of its atoms to a layer, and never to a smaller one or a multiple of that, even where the two lattices match, so it usually meets the face at many different sites. The work of adhesion is the work to part them, or twice the metal's surface energy if that is less. The contact angle follows from it by the Young–Dupré equation.", "method": "r²SCAN+rVV10 with PAW at 450 eV, in the DFT code. The learned potential PET-MAD searched for the face's reconstruction and the film's placing, and DFT relaxed the lowest that it found, with the ceramic's lower half held and the film's outer layers rigid. There is no dipole correction. Each material's crystal and surface energy, and an insulator's band edges, were calculated once beforehand, and aren't among this design's timed runs.", "check_against_measurements": {"summary": "No measurement of wetting was found for these crystals, so the values are unchecked. On insulating oxides and halides, the same method's changes were 0.73 J/m² off, against 0.84 for predicting none.", "properties": {}}, "caution": "Some of these results are doubtful; see the notes after them.", "work_of_adhesion_J_per_m2": 2.25, "work_to_part_J_per_m2": 2.25, "work_to_part_before_sides_relax_J_per_m2": 3.34, "work_to_part_by_PET_MAD_J_per_m2": 1.65, "contact_angle_degrees": 103, "metal_surface_energy_J_per_m2": 2.91, "ceramic_surface_energy_mean_of_both_faces_J_per_m2": 2.04, "first_layer_above_highest_ceramic_atom_angstrom": 1.81, "first_layer_to_nearest_ceramic_atom": {"Ir–O": {"least_angstrom": 1.98, "mean_angstrom": 2.66}, "Ir–Os": {"least_angstrom": 2.44, "mean_angstrom": 3.1}}, "in_the_top_angstrom_of_a_cell_of_the_bare_face": "1 O", "area_angstrom2": 60.3, "film_principal_strains": [-0.007, -0.0465], "angle_as_laid_between_film_shortest_in_plane_bond_and_face_shortest_repeat_degrees": 13.9, "k_mesh": [4, 3, 1], "crystals": ["OsO₂ is indexed in P42/mnm, with a = 4.453 Å, c = 3.190 Å, as DFT relaxed it. It started from the Crystallography Open Database's entry 9007542, which PET-MAD relaxed first."], "structure_relaxed_by_PET_MAD": {"cell_angstrom": [[-6.298, 3.19, 0.0], [-6.298, -6.381, 0.0], [0.0, 0.0, 28.335]], "elements": ["O", "O", "O", "Os", "Os", "Os", "Os", "Os", "Os", "O", "O", "O", "O", "O", "O", "O", "O", "O", "O", "O", "O", "Os", "Os", "Os", "Os", "Os", "Os", "O", "O", "O", "O", "O", "O", "O", "O", "O", "O", "O", "O", "Os", "Os", "Os", "Os", "Os", "Os", "O", "O", "O", "O", "O", "O", "O", "O", "O", "Ir", "Ir", "Ir", "Ir", "Ir", "Ir", "Ir", "Ir", "Ir", "Ir", "Ir", "Ir", "Ir", "Ir", "Ir", "Ir", "Ir", "Ir", "Ir", "Ir", "Ir", "Ir", "Ir", "Ir", "Ir", "Ir", "Ir", "Ir", "Ir", "Ir", "Ir", "Ir", "Ir", "Ir", "Ir", "Ir", "Ir", "Ir", "Ir", "Ir"], "positions_angstrom": [[-9.45, -3.189, 5.5], [-3.152, 0.001, 5.5], [-3.152, -3.189, 5.5], [-6.301, -3.189, 6.724], [-0.003, 0.001, 6.724], [-6.301, 0.001, 6.724], [-9.45, -1.594, 6.574], [-3.152, 1.596, 6.574], [-3.152, -1.594, 6.574], [-5.106, -4.784, 6.613], [-5.106, 1.596, 6.613], [-5.106, -1.594, 6.613], [-7.496, -1.594, 6.614], [-7.496, -4.784, 6.614], [-7.496, 1.596, 6.614], [-9.449, -3.189, 7.866], [-3.151, 0.001, 7.866], [-3.151, -3.189, 7.866], [-6.298, -3.19, 8.607], [-0.0, 0.0, 8.607], [-6.298, 0.0, 8.607], [-9.447, -3.19, 9.802], [-3.149, 0.0, 9.802], [-3.149, -3.19, 9.802], [-6.298, -1.595, 9.802], [-6.298, -4.786, 9.802], [-6.298, 1.595, 9.802], [-8.239, -1.595, 9.802], [-8.239, -4.786, 9.802], [-1.941, -1.595, 9.802], [-10.654, -1.595, 9.802], [-4.356, 1.595, 9.802], [-4.356, -1.595, 9.802], [-6.296, -3.189, 11.021], [0.002, -0.004, 11.049], [-6.296, 0.005, 11.05], [-9.454, -3.16, 11.756], [-3.145, 0.002, 11.714], [-3.135, -3.215, 11.754], [-6.297, -3.192, 13.09], [-0.036, 0.023, 13.131], [-6.259, -0.031, 13.147], [-9.445, -1.592, 13.02], [-3.162, 1.602, 12.91], [-3.132, -1.599, 12.909], [-5.098, -4.795, 12.976], [-5.106, 1.63, 13.064], [-5.075, -1.626, 12.868], [-7.493, -1.582, 12.985], [-7.518, -4.752, 12.858], [-7.486, 1.557, 13.063], [-9.327, -3.287, 14.146], [-3.147, 0.003, 14.072], [-3.26, -3.087, 14.141], [-12.1, -6.862, 15.472], [-14.397, -7.654, 16.244], [-15.099, -10.134, 16.11], [-16.401, -5.807, 16.119], [-17.132, -8.293, 16.251], [-11.33, -4.503, 16.254], [-18.894, -6.393, 15.477], [-19.389, -9.103, 15.44], [-13.866, -5.061, 16.25], [-15.754, -3.189, 16.094], [-10.904, -5.954, 18.396], [-13.414, -6.601, 18.44], [-14.032, -9.158, 18.39], [-15.342, -4.641, 18.363], [-15.957, -7.21, 18.412], [-16.577, -9.771, 18.419], [-17.831, -5.306, 18.358], [-18.472, -7.859, 18.446], [-12.808, -4.031, 18.431], [-20.968, -8.476, 18.306], [-9.857, -4.864, 20.622], [-12.376, -5.502, 20.622], [-13.006, -8.054, 20.622], [-14.266, -3.588, 20.622], [-14.896, -6.14, 20.622], [-15.525, -8.692, 20.622], [-16.785, -4.226, 20.622], [-17.415, -6.778, 20.622], [-18.044, -9.331, 20.622], [-19.934, -7.416, 20.622], [-11.956, -6.991, 22.836], [-14.476, -7.629, 22.836], [-15.105, -10.181, 22.836], [-16.365, -5.715, 22.836], [-16.995, -8.267, 22.836], [-11.327, -4.439, 22.836], [-18.884, -6.353, 22.836], [-19.514, -8.905, 22.836], [-13.846, -5.077, 22.836], [-15.735, -3.163, 22.836]]}, "structure_relaxed_by_DFT": {"cell_angstrom": [[-6.298, 3.19, 0.0], [-6.298, -6.381, 0.0], [0.0, 0.0, 28.335]], "elements": ["O", "O", "O", "Os", "Os", "Os", "Os", "Os", "Os", "O", "O", "O", "O", "O", "O", "O", "O", "O", "O", "O", "O", "Os", "Os", "Os", "Os", "Os", "Os", "O", "O", "O", "O", "O", "O", "O", "O", "O", "O", "O", "O", "Os", "Os", "Os", "Os", "Os", "Os", "O", "O", "O", "O", "O", "O", "O", "O", "O", "Ir", "Ir", "Ir", "Ir", "Ir", "Ir", "Ir", "Ir", "Ir", "Ir", "Ir", "Ir", "Ir", "Ir", "Ir", "Ir", "Ir", "Ir", "Ir", "Ir", "Ir", "Ir", "Ir", "Ir", "Ir", "Ir", "Ir", "Ir", "Ir", "Ir", "Ir", "Ir", "Ir", "Ir", "Ir", "Ir", "Ir", "Ir", "Ir", "Ir"], "positions_angstrom": [[-9.45, -3.189, 5.5], [-3.152, 0.001, 5.5], [-3.152, -3.189, 5.5], [-6.301, -3.189, 6.724], [-0.003, 0.001, 6.724], [-6.301, 0.001, 6.724], [-9.45, -1.594, 6.574], [-3.152, 1.596, 6.574], [-3.152, -1.594, 6.574], [-5.106, -4.784, 6.613], [-5.106, 1.596, 6.613], [-5.106, -1.594, 6.613], [-7.496, -1.594, 6.614], [-7.496, -4.784, 6.614], [-7.496, 1.596, 6.614], [-9.449, -3.189, 7.866], [-3.151, 0.001, 7.866], [-3.151, -3.189, 7.866], [-6.298, -3.19, 8.607], [-0.0, 0.0, 8.607], [-6.298, 0.0, 8.607], [-9.447, -3.19, 9.802], [-3.149, 0.0, 9.802], [-3.149, -3.19, 9.802], [-6.298, -1.595, 9.802], [-6.298, -4.786, 9.802], [-6.298, 1.595, 9.802], [-8.239, -1.595, 9.802], [-8.239, -4.786, 9.802], [-1.941, -1.595, 9.802], [-10.654, -1.595, 9.802], [-4.356, 1.595, 9.802], [-4.356, -1.595, 9.802], [-6.298, -3.191, 11.007], [0.001, -0.001, 11.053], [-6.294, 0.0, 11.053], [-9.45, -3.15, 11.724], [-3.145, 0.002, 11.676], [-3.136, -3.228, 11.724], [-6.289, -3.186, 13.088], [-0.009, 0.028, 13.177], [-6.277, -0.019, 13.174], [-9.439, -1.593, 12.976], [-3.151, 1.593, 12.845], [-3.133, -1.591, 12.846], [-5.092, -4.787, 13.0], [-5.088, 1.608, 13.079], [-5.08, -1.612, 12.878], [-7.489, -1.587, 13.004], [-7.504, -4.762, 12.867], [-7.494, 1.589, 13.079], [-9.332, -3.29, 14.048], [-3.139, 0.0, 13.983], [-3.252, -3.09, 14.048], [-12.002, -6.983, 15.623], [-14.453, -7.683, 16.003], [-15.11, -10.186, 15.946], [-16.378, -5.797, 15.949], [-17.044, -8.304, 16.004], [-11.362, -4.462, 15.976], [-18.894, -6.383, 15.525], [-19.504, -8.974, 15.604], [-13.842, -5.126, 15.978], [-15.757, -3.208, 15.962], [-10.912, -5.957, 18.121], [-13.42, -6.602, 18.17], [-14.042, -9.157, 18.164], [-15.331, -4.672, 18.138], [-15.958, -7.233, 18.171], [-16.579, -9.784, 18.172], [-17.845, -5.312, 18.105], [-18.482, -7.861, 18.15], [-12.806, -4.034, 18.166], [-20.975, -8.502, 18.122], [-9.858, -4.874, 20.375], [-12.378, -5.513, 20.375], [-13.007, -8.065, 20.375], [-14.267, -3.598, 20.375], [-14.897, -6.151, 20.375], [-15.526, -8.703, 20.375], [-16.786, -4.236, 20.375], [-17.416, -6.789, 20.375], [-18.046, -9.341, 20.375], [-19.935, -7.427, 20.375], [-11.958, -7.001, 22.589], [-14.477, -7.64, 22.589], [-15.107, -10.192, 22.589], [-16.366, -5.725, 22.589], [-16.996, -8.278, 22.589], [-11.328, -4.449, 22.589], [-18.885, -6.363, 22.589], [-19.515, -8.916, 22.589], [-13.847, -5.087, 22.589], [-15.736, -3.173, 22.589]]}, "notes_on_the_results": {"known_limit": "The work to part is the strained film's, while the metal's surface energy is the unstrained one. The contact angle, the cap on the work of adhesion and any interface energy therefore mix the two, and may be biased where the strain changes the film's area by over 5%, as it does in this cell. The size of that bias wasn't calculated. There is no Hubbard U, and no spin unless the metal is a magnet, so the oxide's metal ions at the cut face may be poorly described. "}, "run_times": ["search of a film's placings with PET-MAD (94 atoms): 85 s on 16 vCPUs (AMD EPYC).", "r²SCAN+rVV10 relaxation of a slab, 5 runs (40 to 94 atoms): 20 to 688 s each on 16 vCPUs (AMD EPYC, Intel Xeon)."]}